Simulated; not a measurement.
{"property": "binding energies and charge levels of a defect pair", "host": "zinc-blende InP", "formula": "InP", "space_group": "F-43m", "defect": "Be on a site of In next to Sn on a site of In", "symbol": "Be_In–Sn_In", "method": "The defects' values and the gaps are calculated by DFT, and not measured. The main ones are the hybrid HSE06's, with r²SCAN's beside them where those were obtained. The program is the DFT code, a plane-wave PAW code, at 420 eV, with one mean-value k-point in each supercell. In every functional the cell is held at r²SCAN's lattice, and the host's sites and the distances between them are r²SCAN's. At each charge r²SCAN relaxed many starts in the small cell (sites, bonds made or broken, spins and random moves), and the best of those in the main cell. HSE06 then relaxed the best few at the charges that might be stable, with further starts where a carrier might settle on one atom. In the main cell the lowest states' energies add r²SCAN's change from that k-point to a 2×2×2 mesh. Charged cells have Kumagai and Oba's correction (Phys. Rev. B 89, 195205), by our own code, with the static permittivity. Band edges are the perfect crystal's in the same functional, a hybrid's from a coarse mesh plus r²SCAN's change to a fine one, and they aren't shifted to the measured gap. As a check of the size, r²SCAN's lowest structures were relaxed again in the large cell. There is no spin–orbit coupling, dispersion term or vibrational energy. Each run's spin is collinear and fixed. Open shells with no net spin were tried only on dangling bonds in a covalent crystal, or where some moments had turned over by themselves. Holes on separate anions were mostly tried only with parallel spins, so their net spin is undecided.", "known_error": "Against 60 measured levels of pairs, most of them in Si and none a deep one in an oxide, this method's HSE06 missed by 0.09 eV on average and by at most 0.42, so close levels or spins may be in the wrong order, and 14 of the 60 came out metastable or at or beyond a band's edge. Against 18 measured binding energies HSE06 missed by 0.21 eV on average and by at most 0.74, nearly always binding too strongly. Other functionals' values weren't checked against measurements. Levels in wide-gap oxides and nitrides are probably less sure, since they move with the share of exact exchange. The large cell moved about 95% of r²SCAN's levels and bindings by 0.09 eV or less, though it tends to move a layered host's further. Searching 61 defects again, with three times the random moves, found a lower state in HSE06 for 5 of them, by 0.2 to 0.5 eV, and at 7 of 183 stable charges.", "definitions": "The two parts are nearest neighbours of their kinds of site, and an interstitial lies beside its partner or on an atom beside it. A binding energy is the separate parts' energy less the pair's, so it's positive where they attract. At a fixed charge the parts share it in the cheapest way that their counted states allow, which may leave a hole (h⁺) or an electron (e⁻) to the crystal. At a given Fermi level each has its own stable charge, and electrons come and go at that level. A neutral defect is the lowest of its neutral state and its charged ones with their carriers given to the crystal, at the band's edge or self-trapped. Each charge has the lowest sites, shape and spin that were found for it, so a level may join states on unlike sites. Levels are thermodynamic. Stable charges, structures and unlabelled values are HSE06's. A level at or just beyond an edge is of a localised state, and may lie inside the real gap, above all where HSE06's is too narrow. Another functional's values are for the same charges, from its own valence band, and may lie outside its own gap. They're left out where no such state was obtained in it, or its lowest isn't counted. A state isn't counted if a carrier has over 30% of its weight spread on the far half of the atoms, so shallow, hydrogen-like levels are missing, and such a donor or acceptor shows as charged across the gap. Nor is one in which the host breaks down at an extreme charge, by joining its anions with more holes than the parts bring or by further atoms leaving their sites, though most that have a milder charge's shape do count, as do most pairs with v_O at +2. Such states weren't searched in full. A state's energy is its cell's less the perfect cell's, with its electrons exchanged at the valence band's top and no reservoir for its atoms. Its nearest atoms are in Å from its middle. An atom's moment is the spin in its share of the cell, which can be a neighbour's dangling bond's. A small v is a vacancy.", "notes_with_values_in_HSE06_unless_they_name_another_method": [], "band_gap_eV": {"HSE06": 1.35, "r2SCAN": 1.03}, "binding_energies": {"at_fixed_charge": [{"reaction": "Be_In(-1) + Sn_In(+1) → Be_In–Sn_In(0)", "binding_eV": {"HSE06": 0.28, "r2SCAN": 0.28, "r2SCAN_in_the_large_cell": 0.27}}], "by_fermi_level_in_HSE06": [{"fermi_level": "the valence band's top", "reaction": "Be_In(-1) + Sn_In(+1) → Be_In–Sn_In(0)", "binding_eV": {"HSE06": 0.28}}, {"fermi_level": "mid-gap", "reaction": "Be_In(-1) + Sn_In(+1) → Be_In–Sn_In(0)", "binding_eV": {"HSE06": 0.28}}, {"fermi_level": "the conduction band's bottom", "reaction": "Be_In(-1) + Sn_In(+1) → Be_In–Sn_In(0)", "binding_eV": {"HSE06": 0.28}}], "between_neutral_defects_in_HSE06": {"binding_eV": {"HSE06": 1.63}, "with_their_carriers_in_the_crystal": ["Be_In(-1)", "Sn_In(+1)"]}, "further_apart_in_r2SCAN": {"charge": 0, "about": "Some pairings beyond nearest neighbours, on the nearest pair's kinds of site, each relaxed once at its spin, with no search. A negative energy means that it's bound more strongly.", "pairings": [{"sites_apart_Å": 5.91, "energy_above_the_nearest_pair_eV": {"r2SCAN": 0.06}}]}}, "stable_charges_in_HSE06": [0], "charge_transition_levels": [], "parts_alone": {"Be_In": {"stable_charges_in_HSE06": [-1], "charge_transition_levels": []}, "Sn_In": {"stable_charges_in_HSE06": [1], "charge_transition_levels": []}}, "states": [{"method": "HSE06, with r²SCAN's change to the finer mesh in its energy", "charge": 0, "stable_for_fermi_levels_eV": [0.0, 1.35], "net_spin_μB": 0, "structure": "One Sn lies on a 4-fold site of In, with 4 P at 2.54 to 2.56 Å. One Be lies on a 4-fold site of In, with 4 P at 2.25 to 2.31 Å. Those two atoms are 4.08 Å apart.", "energy_eV": {"HSE06": 5083.054}, "of_which_Kumagai_Oba_correction_eV": 0, "nearest_atoms": ["Sn -1.44 1.44 -0.03", "Be 1.44 -1.44 0.03", "P 2.75 -0.13 1.30", "P 0.13 -2.75 1.30", "P 2.73 -2.73 -1.32", "P 0.11 -0.11 -1.31", "P -0.05 2.96 1.45", "P -2.96 0.04 1.45", "P -2.94 2.94 -1.46"]}], "search": {"charges_tried": [-2, -1, 0, 1, 2], "r2SCAN_relaxations_in_the_small_cell": 258, "r2SCAN_relaxations_in_the_main_cell": 12, "HSE06_relaxations": 1}, "host_crystal": {"lattice": "relaxed in r²SCAN", "primitive_cell_Å": ["2.9536 -2.9536 0.0000", "-2.9536 0.0000 -2.9536", "2.9536 2.9536 0.0000"], "atoms_Å": ["In 0.0000 0.0000 0.0000", "P 1.4768 -1.4768 -1.4768"], "static_permittivity_in_r2SCAN_xx_yy_zz": [12.7, 12.7, 12.7], "supercells": {"small": {"atoms": 64, "nearest_image_Å": 11.8}, "main": {"atoms": 216, "nearest_image_Å": 17.7, "matrix": [[-3, -6, -3], [-3, 0, 3], [-3, 0, -3]], "k_point": [0.23, -0.23, -0.25]}, "large": {"atoms": 512, "nearest_image_Å": 23.6}}}, "run_times": ["search of many r²SCAN relaxations, four at a time, in the small cell, 9 runs (64 atoms): 957 to 1,447 s each on 16 vCPUs (AMD EPYC).", "r²SCAN relaxation, in the main cell, 14 runs: 4 to 14 s each on one H100.", "HSE06 band edges, in the primitive cell (2 atoms): 10 s on 32 vCPUs (AMD EPYC).", "r²SCAN band edges, in the primitive cell, 2 runs (2 atoms): 5 to 24 s each on 32 vCPUs (AMD EPYC).", "HSE06 relaxation, in the main cell, 2 runs: 12 to 14 s each on one H100.", "r²SCAN single point, in the main cell on 2×2×2 k-points, 5 runs: 8 to 9 s each on one H100.", "r²SCAN single point, in the main cell: 4 s on one H100.", "r²SCAN relaxation, in the large cell, 2 runs: 12 to 15 s each on one H100."]}